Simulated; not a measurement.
{"material": "amorphous Nb₆₃Zr₂₂Ti₁₀Si₅ oxide", "family": "optical oxide films and glasses", "design": {"base": "Nb", "second": "Zr", "second_percent": 22, "third": "Ti", "third_percent": 10, "fourth": "Si", "fourth_percent": 5}, "nominal_atomic_percent": {"Nb": 19.0, "O": 69.83, "Si": 1.51, "Ti": 3.02, "Zr": 6.64}, "method": "One cell of this glass, which learned potentials quenched from the melt and DFT then relaxed. One cell's values scatter about the glass's. Springs kept the hot anions from pairing. So fast a quench leaves more disorder than a real glass has, and the composition may really crystallise or unmix. VASP then calculated the cells in r²SCAN+rVV10 at one k-point, without spin. A cell counts as relaxed if no force is over 0.15 eV/Å. A learned potential proposes how the ions follow a strain or a field, and directions in which it slides are pinned. That can leave one cell's modulus a fifth too high. The moduli are Voigt's averages, an upper bound. Neighbours are counted within 1.32 times the cation's usual distance to its three nearest anions, and their means are over the cations. The mean bond length averages each kind of bond's median. The formation energy is from the elements' crystals and molecules, whose runs had their own cutoff and k-meshes, with no correction. The electrons' responses are plain r²SCAN's. The spectrum is of independent electrons on a finer mesh, with the empty bands raised by HSE06's shift. Tauc's line is fitted where α is 30,000 to 200,000 per cm, and no gap is given where it ends well below the cells' lowest transitions. The index is at 633 nm, from ε∞ in a finite field, with that spectrum's dispersion.", "check_against_measurements": {"summary": "Against measurements on dense films and bulk glasses of oxides and oxynitrides, this method's mean error, and its root-mean-square error in a change, were: density 1% low and 5% (45 cases); Young's modulus 18% low and 21% (29 cases); index 1% high and 3% (34 cases); dielectric constant κ 3% low and 37% (76 cases); Tauc gap 13% low and 23% (31 cases, and 1 with no value). Over amorphous materials of all sorts, they were 1% high and 2% for 50 bond lengths, and 1% high and 13% for 53 coordination numbers. No formation energy or thermal conductivity was compared.", "properties": {"density": {"bar": "met", "least_change_taken_as_resolved": "12%"}, "Young's modulus": {"bar": "missed, with an error in a change of 21% (23% among films), against a bar of 11% and 64% for predicting no change", "least_change_taken_as_resolved": "26%"}, "refractive index": {"bar": "missed, with an error in a change of 4.1% among films, against a bar of 3.5% and 19% for predicting no change", "least_change_taken_as_resolved": "7%"}, "dielectric constant κ": {"bar": "missed, with an error in a change of 37% (45% among films), against a bar of 15% and 90% for predicting no change", "least_change_taken_as_resolved": "57%"}, "Tauc gap": {"bar": "missed, with an error in a change of 23%, against a bar of 9% and 39% for predicting no change", "least_change_taken_as_resolved": "26%"}, "mean bond length": {"bar": "missed, with an error in a change of 2.7% among films, against a bar of 2% and 22% for predicting no change", "least_change_taken_as_resolved": "4%"}, "mean coordination number": {"bar": "missed, with an error in a change of 13% (15% among films), against a bar of 10% and 69% for predicting no change", "least_change_taken_as_resolved": "17%"}}}, "atoms_in_the_cell": {"Nb": 18, "O": 69, "Si": 2, "Ti": 3, "Zr": 7}, "density_g_per_cm3": 4.845, "youngs_modulus_gpa": 111.479, "mean_coordination": 6.033, "mean_bond_length_angstrom": 2.026, "formation_energy_ev_per_atom": -3.088, "static_dielectric_constant": 25.019, "refractive_index": 2.255, "tauc_gap_ev": 4.231, "bulk_modulus_gpa": 87.792, "shear_modulus_gpa": 43.264, "electronic_dielectric_constant": 4.835, "hse06_gap_between_levels_at_gamma_ev": 4.423, "failures": [], "structure_from_the_learned_potential": {"cubic_cell_side_angstrom": 10.781, "positions_angstrom": {"Nb": [[8.011, 7.635, 1.331], [5.143, 9.619, 0.167], [10.08, 3.769, 6.985], [3.129, 4.54, 5.761], [1.948, 6.069, 2.504], [4.464, 1.402, 5.207], [0.083, 8.02, 10.688], [2.471, 3.282, 0.522], [10.065, 1.844, 10.012], [3.225, 9.643, 2.664], [7.678, 6.298, 7.167], [8.569, 0.094, 1.474], [0.27, 6.455, 5.413], [0.178, 0.221, 6.783], [5.262, 6.839, 3.83], [1.544, 1.351, 3.708], [5.728, 9.04, 6.67], [4.671, 1.149, 8.929]], "O": [[10.467, 9.355, 7.725], [3.687, 2.203, 10.069], [0.328, 10.736, 4.859], [10.013, 8.006, 5.305], [5.749, 8.257, 9.81], [9.816, 8.978, 1.378], [1.598, 4.396, 1.904], [1.149, 9.351, 10.007], [4.702, 3.473, 5.632], [10.06, 4.615, 4.907], [1.366, 9.951, 2.726], [5.231, 10.371, 5.492], [7.151, 9.414, 1.011], [9.686, 6.402, 0.612], [0.045, 2.471, 3.577], [0.197, 1.0, 8.719], [5.048, 5.697, 10.159], [3.959, 10.252, 9.507], [0.411, 7.039, 9.09], [5.984, 5.047, 3.383], [8.226, 3.254, 6.395], [7.705, 8.254, 7.194], [6.039, 7.279, 1.984], [3.233, 0.228, 4.18], [7.16, 5.477, 5.647], [3.706, 8.219, 3.673], [1.452, 7.202, 6.685], [8.562, 7.653, 3.003], [8.755, 2.548, 8.611], [3.384, 4.96, 7.532], [3.799, 6.079, 2.317], [3.617, 8.811, 0.96], [8.695, 0.293, 10.026], [6.435, 1.72, 5.81], [4.072, 1.373, 7.178], [8.87, 0.367, 6.992], [4.207, 5.981, 5.161], [5.748, 6.785, 7.454], [2.907, 7.155, 9.03], [6.505, 10.498, 7.878], [8.225, 3.091, 3.684], [1.383, 7.203, 1.079], [2.31, 1.697, 2.111], [2.394, 4.691, 10.158], [2.567, 2.48, 4.927], [0.949, 2.501, 10.705], [5.829, 0.65, 10.575], [0.063, 2.184, 6.446], [9.811, 4.578, 2.336], [0.019, 4.053, 8.693], [8.895, 10.449, 3.255], [7.536, 5.149, 8.698], [1.115, 4.668, 6.57], [6.273, 2.378, 8.554], [1.909, 10.428, 7.092], [0.6, 7.185, 3.523], [7.366, 1.42, 1.802], [5.347, 2.091, 3.619], [6.125, 7.987, 4.971], [10.072, 1.129, 1.075], [9.013, 3.678, 10.761], [1.897, 5.435, 4.417], [6.368, 3.426, 0.305], [4.725, 10.732, 1.962], [9.592, 5.917, 6.929], [4.104, 8.728, 7.407], [8.903, 8.274, 9.961], [4.224, 3.543, 1.534], [7.563, 5.59, 1.103]], "Si": [[9.079, 4.952, 0.974], [9.719, 3.65, 3.64]], "Ti": [[7.542, 1.618, 7.234], [7.385, 3.567, 9.571], [4.717, 6.95, 8.934]], "Zr": [[1.833, 8.704, 8.16], [1.582, 5.481, 8.479], [5.484, 5.19, 1.23], [10.304, 9.056, 3.574], [6.716, 3.606, 4.824], [8.546, 9.622, 8.536], [5.449, 1.863, 1.539]]}}, "structure_relaxed_by_dft": {"cubic_cell_side_angstrom": 10.74, "positions_angstrom": {"Nb": [[7.988, 7.604, 1.274], [5.137, 9.434, 0.167], [10.018, 3.752, 7.009], [3.139, 4.577, 5.783], [1.941, 6.053, 2.51], [4.436, 1.413, 5.177], [0.092, 8.029, 10.67], [2.485, 3.217, 0.559], [10.032, 1.867, 9.995], [3.171, 9.608, 2.624], [7.687, 6.307, 7.095], [8.509, 0.119, 1.49], [0.289, 6.44, 5.426], [0.177, 0.238, 6.786], [5.25, 6.849, 3.762], [1.531, 1.336, 3.716], [5.68, 8.99, 6.627], [4.669, 1.029, 8.912]], "O": [[10.433, 9.338, 7.717], [3.804, 2.066, 10.247], [0.311, 10.701, 4.85], [9.935, 7.965, 5.312], [5.681, 8.117, 9.713], [9.773, 8.984, 1.37], [1.568, 4.396, 1.857], [1.153, 9.371, 10.0], [4.698, 3.501, 5.655], [10.045, 4.595, 4.933], [1.312, 9.948, 2.712], [5.186, 10.347, 5.484], [7.116, 9.365, 0.997], [9.677, 6.373, 0.578], [0.075, 2.489, 3.556], [0.185, 1.025, 8.667], [5.075, 5.55, 10.021], [3.902, 10.119, 9.435], [0.423, 7.059, 9.058], [5.998, 5.057, 3.324], [8.155, 3.288, 6.383], [7.697, 8.262, 7.132], [5.964, 7.277, 1.866], [3.204, 0.215, 4.174], [7.213, 5.515, 5.543], [3.642, 8.171, 3.634], [1.472, 7.202, 6.669], [8.515, 7.592, 2.96], [8.732, 2.577, 8.555], [3.464, 5.161, 7.539], [3.788, 6.044, 2.291], [3.554, 8.728, 0.944], [8.678, 0.321, 10.004], [6.407, 1.728, 5.757], [4.07, 1.397, 7.2], [8.81, 0.377, 6.977], [4.223, 5.974, 5.095], [5.766, 6.791, 7.327], [2.905, 7.164, 9.102], [6.419, 10.457, 7.881], [8.21, 3.057, 3.679], [1.366, 7.192, 1.095], [2.348, 1.677, 2.12], [2.443, 4.589, 10.088], [2.568, 2.473, 4.947], [1.004, 2.39, 10.648], [5.847, 0.493, 10.498], [0.035, 2.199, 6.389], [9.762, 4.603, 2.357], [0.025, 4.032, 8.722], [8.803, 10.403, 3.273], [7.512, 5.144, 8.612], [1.178, 4.628, 6.612], [6.26, 2.359, 8.546], [1.921, 10.434, 7.067], [0.617, 7.179, 3.547], [7.249, 1.387, 1.796], [5.258, 2.088, 3.582], [6.108, 8.006, 4.893], [9.974, 1.226, 1.131], [8.984, 3.662, 10.721], [1.904, 5.402, 4.42], [6.347, 3.385, 0.318], [4.697, 10.631, 1.952], [9.614, 5.881, 6.949], [4.036, 8.641, 7.307], [8.842, 8.241, 9.939], [4.197, 3.561, 1.578], [7.536, 5.569, 1.054]], "Si": [[9.058, 4.94, 0.97], [9.694, 3.651, 3.648]], "Ti": [[7.494, 1.642, 7.194], [7.327, 3.576, 9.525], [4.649, 6.741, 8.781]], "Zr": [[1.881, 8.711, 8.169], [1.581, 5.482, 8.505], [5.457, 5.158, 1.197], [10.229, 9.029, 3.592], [6.689, 3.63, 4.776], [8.495, 9.602, 8.513], [5.335, 1.808, 1.458]]}}, "run_times": ["melt and quench on the learned potential PET-MAD-S 1.6 (with VASP's single points, to correct its pressure), 6 runs (96 to 103 atoms): 6,403 to 7,042 s each on 4 vCPUs (AMD EPYC).", "r²SCAN+rVV10 relaxation in VASP, 6 runs (96 to 103 atoms): 510 to 2,155 s each on 16 vCPUs (AMD EPYC, Intel Xeon).", "r²SCAN response to a field in VASP, 4 runs (96 to 103 atoms): 2,323 to 3,215 s each on 16 vCPUs (AMD EPYC, Intel Xeon).", "r²SCAN response to a field in VASP (again, by damped steps, as the Born charges had missed their sum rule), 2 runs (96 to 103 atoms): 2,869 to 7,979 s each on 16 vCPUs (AMD EPYC).", "r²SCAN+rVV10 force constants in VASP, 4 runs (96 to 103 atoms): 897 to 1,367 s each on 16 vCPUs (AMD EPYC, Intel Xeon).", "r²SCAN+rVV10 elastic constants in VASP, 6 runs (96 to 103 atoms): 717 to 1,650 s each on 16 vCPUs (AMD EPYC, Intel Xeon).", "HSE06 levels in VASP, 4 runs (96 to 103 atoms): 213 to 364 s each on 16 vCPUs (AMD EPYC, Intel Xeon).", "r²SCAN optical spectrum in VASP, 4 runs (96 to 103 atoms): 531 to 1,210 s each on 16 vCPUs (AMD EPYC, Intel Xeon)."]}